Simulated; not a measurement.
{"formula": "TeSe3O", "space_group": "P1", "property": "orbital make-up of the electronic states", "method": {"name": "r²SCAN+rVV10, with Löwdin's projections of the states", "program": "our DFT code", "known_error": "In our tests on 61 crystals, our DFT code and VASP agreed within 0.05 eV on a centre and 1 point on a share nine times in ten, but another choice of orbitals often changes a share by 10 to 60% of itself, and typically moves a centre by 0.1 eV, or by 0.3 for an early metal's d and 0.7 for a metal's p."}, "notes": ["Our DFT code projects the states on free atoms' orbitals, made orthogonal by Löwdin's method, and our own script averages over energy, so counts and shares are approximate.", "A shell's centre is the mean energy of the middle 80% of its filled states, over all its element's atoms, and its marks are the means around their 10% and 90% points. Its count includes its share of the bonds, so a formally empty shell has one too.", "What a shell has below the lowest energy that is counted, as in the 2s bands of N, O and F, is left out, so its count can be short.", "Energies are from the valence-band top, and states are counted down to −12 eV, or −17 for Te 5s. A shell may have gaps between its marks, so its centre is a mean and needn't be a level. Weight in a distant band can pull a mark far out, and the centre too.", "The shares of the highest filled and the lowest empty state are means over any states that are degenerate with them. Those within 0.3 eV can differ, since a flatter band nearby can outweigh that state.", "The rest of the states lies in shells that aren't named, such as most elements' outer s, or in no orbital, as between the atoms.", "These states are calculated without spin–orbit coupling, which would split Se 4p and Te 5p.", "The remaining notes are on the crystal's structure and ground state.", "The gap in r²SCAN+rVV10 is typically 20 to 30% too narrow, by our tests."], "caution": "The crystal's structure or ground state is in some doubt; see the notes after the results.", "structure": {"cell": {"a": 4.244, "b": 8.382, "c": 8.021, "alpha": 80.02, "beta": 84.12, "gamma": 76.17}, "sites": [["Te", "1a", 0, 0, 0], ["Te", "1a", 0.4194, 0.1276, 0.6129], ["Se", "1a", 0.1905, 0.6781, 0.0562], ["Se", "1a", 0.1379, 0.7744, 0.5102], ["Se", "1a", 0.2838, 0.3642, 0.8166], ["Se", "1a", 0.4877, 0.6732, 0.2886], ["Se", "1a", 0.8934, 0.5628, 0.6702], ["Se", "1a", 1.0449, 0.2538, 0.3942], ["O", "1a", 0.0837, 1.0224, 0.7573], ["O", "1a", 0.5671, 0.0151, 0.9612]], "relaxed_in": "r²SCAN+rVV10", "starting_structure": "a calculated one from the Alexandria database"}, "values": {"filled_shells": {"Te 5s": {"electrons_per_atom": 1.6, "centre_eV": -10.33, "lower_mark_eV": -13.7, "upper_mark_eV": -3.1}, "Te 5p": {"electrons_per_atom": 2.5, "centre_eV": -4.22, "lower_mark_eV": -7.1, "upper_mark_eV": -1.2}, "Se 4p": {"electrons_per_atom": 4.0, "centre_eV": -2.41, "lower_mark_eV": -5.2, "upper_mark_eV": -0.4}, "O 2p": {"electrons_per_atom": 4.9, "centre_eV": -3.58, "lower_mark_eV": -7.0, "upper_mark_eV": -1.3}}, "shares_within_0.3_eV_of_the_valence_band_top_percent": {"Se 4p": 87, "O 2p": 4, "Te 5p": 4, "Te 5s": 1, "the rest": 3}, "shares_within_0.3_eV_of_the_conduction_band_bottom_percent": {"Se 4p": 51, "Te 5p": 36, "O 2p": 3, "Te 5s": 1, "the rest": 9}, "shares_of_the_highest_filled_state_percent": {"Se 4p": 85, "O 2p": 7, "Te 5p": 5, "Te 5s": 1, "the rest": 2}, "shares_of_the_lowest_empty_state_percent": {"Se 4p": 52, "Te 5p": 31, "O 2p": 5, "the rest": 11}}, "ground_state": {"method": "r²SCAN+rVV10", "program": "our DFT code", "energy_above_hull_meV_per_atom": 134, "magnetic_order": "none"}, "notes_on_the_results": {"notes": ["The remaining notes are on the crystal's structure and ground state.", "The crystal's relaxation moved far from the starting structure."]}, "run_times": {"this_property": ["Our DFT code, r²SCAN+rVV10 single point with density of states (10 atoms, 72 k-points, 686-point k-mesh for the density of states): 68 s on 16 vCPUs (AMD EPYC)."]}}